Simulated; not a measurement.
{"formula": "Ca2Au2In3", "space_group": "C2/m", "property": "orbital make-up of the electronic states", "method": {"name": "r²SCAN, with Löwdin's projections of the states", "program": "our DFT code", "known_error": "In our tests on 61 crystals, our DFT code and VASP agreed within 0.05 eV on a centre and 1 point on a share nine times in ten, but another choice of orbitals often changes a share by 10 to 60% of itself, and typically moves a centre by 0.1 eV, or by 0.3 for an early metal's d and 0.7 for a metal's p."}, "notes": ["Our DFT code projects the states on free atoms' orbitals, made orthogonal by Löwdin's method, and our own script averages over energy, so counts and shares are approximate.", "A shell's centre is the mean energy of the middle 80% of its filled states, over all its element's atoms, and its marks are the means around their 10% and 90% points. Its count includes its share of the bonds, so a formally empty shell has one too.", "Energies are from the Fermi level, and states are counted down to −12 eV, or −17 for In 5s and In 5p. A shell may have gaps between its marks, so its centre is a mean and needn't be a level. Weight in a distant band can pull a mark far out, and the centre too.", "Densities of states are of both spins, and are converged to about 5%, except beside narrow peaks and in dips. Those at the Fermi level are averaged over about 0.1 eV, so beside a steep edge they take in its tail.", "The rest of the states lies in shells that aren't named, such as most elements' outer s, or in no orbital, as between the atoms. Most metals' empty p shells aren't projected on, so their neighbours' counts and shares take in part of that weight.", "The empty d shell of Ca is projected on for the shares, and not for the counts.", "The d shell of Ca is wide enough to take in part of the neighbours' states, so its weight at the Fermi level can be too high.", "These states are calculated without spin–orbit coupling, which would split Au 5d and In 5p."], "structure": {"cell": {"a": 10.885, "b": 4.479, "c": 7.603, "beta": 113.94}, "sites": [["Ca", "4i", 0.3538, 0, 0.2093], ["Au", "4i", 0.349, 0, 0.7853], ["In", "2a", 0, 0, 0], ["In", "4i", 0.1194, 0, 0.4415]], "relaxed_in": "r²SCAN", "starting_structure": "a calculated one from the Alexandria database"}, "values": {"filled_shells": {"Au 5d": {"electrons_per_atom": 9.7, "centre_eV": -4.99, "lower_mark_eV": -5.7, "upper_mark_eV": -4.2}, "In 5s": {"electrons_per_atom": 1.3, "centre_eV": -5.63, "lower_mark_eV": -8.4, "upper_mark_eV": -1.5}, "In 5p": {"electrons_per_atom": 2.5, "centre_eV": -2.86, "lower_mark_eV": -6.7, "upper_mark_eV": -0.4}}, "states_at_the_fermi_level_per_eV_per_atom": 0.49, "mean_states_per_eV_per_atom_in_ranges_from_the_fermi_level": {"−1.5 to 0 eV": 0.42, "−0.3 to 0 eV": 0.45, "0 to 0.3 eV": 0.47, "0 to 1.5 eV": 0.43}, "shares_at_the_fermi_level_percent": {"In 5p": 47, "Ca 3d": 27, "In 5s": 6, "Au 5d": 5, "the rest": 15}, "states_at_the_fermi_level_per_eV_per_atom_of_its_element": {"Ca 3d": 0.46, "Au 5d": 0.093, "In 5s": 0.072, "In 5p": 0.53}}, "ground_state": {"method": "r²SCAN", "program": "our DFT code", "energy_above_hull_meV_per_atom": 75, "magnetic_order": "none"}, "notes_on_the_results": {"notes": ["Within 1.5 eV of the Fermi level the density of states, per eV and atom and averaged over about 0.1 eV, is highest (0.52) at −0.40 eV. Within 1.5 eV of the Fermi level it is lowest (0.29) at −1.25 eV."]}, "run_times": {"this_property": ["Our DFT code, r²SCAN single point with density of states, 2 runs (7 atoms, 405 k-points, 2,560-point k-mesh for the density of states): 31 to 35 s each on 16 vCPUs (AMD EPYC).", "Of these, the runs added for the analysis of the shells (methods run: r²SCAN) used 9.3 vCPU-minutes.", "Of these, the runs added for the analysis of the Fermi level (methods run: r²SCAN) used 8.3 vCPU-minutes.", "A calculation may also rest on runs that weren't added for it."]}}